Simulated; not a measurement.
{"formula": "Ca4Ta2O9", "space_group": "Pbcn", "property": "electric field gradients and quadrupole couplings", "method": {"name": "r²SCAN", "program": "dft", "known_error": "In our tests on 74 crystals, 83 quadrupole couplings of various elements lay typically 10% from the measured ones, and within 25% four times in five, though small ones can be far off."}, "notes": ["The gradients are for atoms at rest. Vzz is the tensor's principal value of largest size. A coupling is the size of eQVzz/h, for the isotope's tabulated quadrupole moment Q (Stone, IAEA, INDC(NDS)-0833, 2021). A site's number counts its element's sites in the structure's order.", "Spin–orbit coupling is left out, which can move the gradients at and beside Ta. In our tests it moved some heavy elements' by next to nothing, and Bi's in Bi₂Se₃ by over half.", "The remaining notes are on the crystal's structure and ground state.", "In a wide-gap oxide of Ti, V, Nb, Ta, Mo or W, the gap in r²SCAN is typically 0 to 15% below the measured edge of absorption, by our tests."], "caution": "The crystal's structure or ground state is in some doubt; see the notes after the results.", "values": {"sites": {"Ca1": {"Vzz_1e21_V_per_m2": 4.09, "asymmetry": 0.16, "isotope": "43Ca", "quadrupole_coupling_size_MHz": 4.03, "highest_NQR_line_MHz": 0.862}, "Ca2": {"Vzz_1e21_V_per_m2": -1.81, "asymmetry": 0.61, "isotope": "43Ca", "quadrupole_coupling_size_MHz": 1.78, "highest_NQR_line_MHz": 0.367}, "Ta": {"Vzz_1e21_V_per_m2": 14.0, "asymmetry": 0.43, "isotope": "181Ta", "quadrupole_coupling_size_MHz": 1072, "highest_NQR_line_MHz": 225}, "O1": {"Vzz_1e21_V_per_m2": -3.94, "asymmetry": 0.1, "Vzz_axis": "along a", "isotope": "17O", "quadrupole_coupling_size_MHz": 2.44, "highest_NQR_line_MHz": 0.731}, "O2": {"Vzz_1e21_V_per_m2": -1.17, "asymmetry": 0.42, "Vzz_axis": "at 68° to its shortest bond (to Ta)", "isotope": "17O", "quadrupole_coupling_size_MHz": 0.727, "highest_NQR_line_MHz": 0.211}, "O3": {"Vzz_1e21_V_per_m2": -3.64, "asymmetry": 0.16, "Vzz_axis": "at 89° to its shortest bond (to Ta)", "isotope": "17O", "quadrupole_coupling_size_MHz": 2.25, "highest_NQR_line_MHz": 0.672}, "O4": {"Vzz_1e21_V_per_m2": 0.79, "asymmetry": 0.66, "Vzz_axis": "at 86° to its shortest bond (to Ta)", "isotope": "17O", "quadrupole_coupling_size_MHz": 0.488, "highest_NQR_line_MHz": 0.137}, "O5": {"Vzz_1e21_V_per_m2": -1.66, "asymmetry": 0.51, "Vzz_axis": "at 65° to its shortest bond (to Ta)", "isotope": "17O", "quadrupole_coupling_size_MHz": 1.03, "highest_NQR_line_MHz": 0.294}}}, "structure": {"cell": {"a": 9.781, "b": 5.646, "c": 14.717}, "sites": [["Ca", "8d", 0.1646, -0.0005, 0.2046], ["Ca", "8d", 0.1639, 0.0062, 0.4879], ["Ta", "8d", 0.0038, 0.5024, 0.8536], ["O", "4c", 0, 0.7556, 0.25], ["O", "8d", 0.0145, 0.1885, 0.0929], ["O", "8d", 0.1311, 0.3686, 0.2541], ["O", "8d", 0.1455, 0.3568, 0.9179], ["O", "8d", 0.1586, 0.3393, 0.5986]], "relaxed_in": "r²SCAN", "starting_structure": "a calculated one from the Materials Project"}, "ground_state": {"method": "r²SCAN", "program": "dft", "energy_above_hull_meV_per_atom": 57, "magnetic_order": "none"}, "notes_on_the_results": {"notes": ["By Löwdin's projections, O1's p orbital along the axis of Vzz holds 1.73 electrons, and the two across it 1.65 each on average; O3's p orbital along the axis of Vzz holds 1.73 electrons, and the two across it 1.65 each on average; O5's p orbital along the axis of Vzz holds 1.71 electrons, and the two across it 1.66 each on average. These counts move charge from anions to cations, so they compare only between sites with like neighbours, and to about 0.03 electron. In our tests an imbalance of under 0.2 electron followed the gradient poorly.", "The remaining notes are on the crystal's structure and ground state.", "The crystal lies 57 meV per atom above another structure of this formula, one from the Materials Project in space group P2_1/c."]}, "run_times": {"this_property": ["r²SCAN single point with electric field gradients (60 atoms, 48 k-points): 31 s on 16 vCPUs (Intel Xeon).", "r²SCAN single point (60 atoms, 48 k-points): 42 s on 16 vCPUs (AMD EPYC).", "Together these used 19 vCPU-minutes."]}}